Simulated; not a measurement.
{"formula": "Tl2AsF5", "space_group": "Cmcm", "property": "relaxed structure and formation energy", "method": {"name": "r²SCAN+rVV10", "program": "our DFT code", "known_error": "On layered crystals in our tests, it missed measured formation enthalpies by 0.08 eV per atom and volumes by 1.9% on average; but in 131 F-rich crystals, r²SCAN+rVV10, mostly without a U, made every volume smaller than the measured one, by 6% on average. Its competing phases and elements may have used any of our builds. Put on one zero, their energies agreed within 0.13 meV per atom in nine of ten, but about one magnetic run in fifty ended in another state."}, "notes": ["A learned potential took the relaxation's first steps, and DFT finished it. No distortion of lower symmetry was looked for, except any that an order of spins or orbitals brings, so the crystal may be unstable against one.", "The values with spin–orbit coupling rest on a further run, with no atom moved. All the others leave it out. In our tests on six compounds, our DFT code and VASP differed by 0.01 eV per atom on average in the coupling's effect on the formation energy.", "The hull is built from a list of measured and predicted phases of these elements, in the same method. Most of those were relaxed by a learned potential and then loosely by DFT, which in a few left the potential's cell as it was.", "Without spin–orbit coupling, which lowers free atoms of Tl, Pb, Bi and Po, the cohesive energy is too high.", "A label such as Tl1 counts that element's sites, in the structure's order.", "The formation energy is relative to hcp Tl, grey As and F₂ molecules.", "Without spin–orbit coupling, the gap in r²SCAN+rVV10 of a halide of Tl or Pb is typically about 10% too narrow.", "With spin–orbit coupling a gap in r²SCAN+rVV10 is usually too narrow, so it needn't be nearer the real one than the gap without."], "caution": "Some of these results are doubtful; see the notes after them.", "structure": {"cell": {"a": 6.169, "b": 13.288, "c": 6.637}, "sites": [["Tl", "4c", 0, 0.0522, 0.25], ["Tl", "4c", 0, 0.741, 0.25], ["As", "4c", 0, 0.4043, 0.25], ["F", "4c", 0, 0.2696, 0.25], ["F", "16h", 0.2264, 0.3839, 0.0449]], "relaxed_in": "r²SCAN+rVV10", "before_relaxation": {"source": "a guess, made by putting other elements into another crystal's structure, and relaxing or resizing it with learned potentials", "space_group": "Cmcm", "cell": {"a": 6.202, "b": 13.958, "c": 6.547}, "sites": [["Tl", "4c", 0, 0.0517, 0.25], ["Tl", "4c", 0, 0.7426, 0.25], ["As", "4c", 0, 0.4004, 0.25], ["F", "4c", 0, 0.2718, 0.25], ["F", "16h", 0.2257, 0.3819, 0.0409]]}}, "values": {"formation_energy_eV_per_atom": -2.117, "energy_above_hull_meV_per_atom": 0, "cohesive_energy_eV_per_atom": 3.64, "band_gap_eV": 3.95, "gap_is_direct": true, "least_direct_gap_eV": 3.95, "density_g_per_cm3": 7.06, "volume_Å3_per_atom": 17.0, "magnetic_order": "none", "formation_energy_with_spin_orbit_eV_per_atom": -2.066, "band_gap_with_spin_orbit_eV": 3.72, "least_direct_gap_with_spin_orbit_eV": 3.72, "dimensions_of_bonding": 3, "is_polar": false, "nearest_neighbours_Å": {"As–F": 1.79, "Tl–F": 2.72}, "neighbours": {"Tl1": "9 F (4 at 2.72, 1 at 2.89 and 4 at 3.11 Å)", "Tl2": "12 F at 2.88 to 3.32 Å [distorted TlF₁₂ cuboctahedron]", "As": "5 F (1 at 1.79 and 4 at 1.97 Å)", "F1": "1 As at 1.79 Å and 5 Tl (1 at 2.89, 2 at 3.11 and 2 at 3.32 Å)", "F2": "1 As at 1.97 Å and 4 Tl at 2.72 to 3.11 Å"}, "shortest_distances_of_other_pairs_Å": {"Tl–Tl": 3.6}, "lowest_mixture_of_other_formulas": [{"formula": "TlAsF4", "space_group": "P2_1/c", "share_of_atoms": 0.75, "formation_energy_eV_per_atom": -2.193, "structure_is_by_analogy": true}, {"formula": "TlF", "space_group": "Pbcm", "share_of_atoms": 0.25, "formation_energy_eV_per_atom": -1.889, "structure_is_from": "the Materials Project"}], "energy_above_that_mixture_meV_per_atom": 0}, "notes_on_the_results": {"notes": ["Through its 9 F, Tl1 shares faces with 7 Tl, edges with 2 As, and corners with 4 Tl and 5 As. Through its 12 F, Tl2 shares faces with 9 Tl and 4 As, and corners with 8 Tl. Through its 5 F, As shares faces with 4 Tl, edges with 2 Tl, and corners with 5 Tl.", "Learned potentials relaxed some other structures of this formula and put them higher, and DFT didn't calculate them, so one may still be lower. The nearest is in space group P1, and is estimated to lie about 45 meV per atom higher.", "The relaxed crystal is itself among the listed phases, one built by analogy with a form of Tl₂SbF₅.", "No moments survive from a start with parallel spins.", "The band gap is direct, at Γ."]}, "run_times": {"relaxation_and_ground_state": ["The learned potential PET-MAD, first guess at the structure, which DFT may not use (16 atoms): 9 s on 4 vCPUs (Intel Xeon).", "Our DFT code, r²SCAN+rVV10 single point, 2 runs (16 atoms, 36 k-points): 7 s and 9 s (spin-polarised) on 4 vCPUs (AMD EPYC).", "Our DFT code, r²SCAN+rVV10 relaxation, 2 runs (16 atoms): 8 s (36 k-points, 8 steps) and 8 s (144 k-points, 2 steps) on 16 vCPUs (Intel Xeon).", "Our DFT code, r²SCAN+rVV10 single point with band energies (16 atoms, 36 k-points, bands at 63 k-points): 5 s on 16 vCPUs (AMD EPYC).", "Our DFT code, r²SCAN+rVV10 single point with band energies (16 atoms, 36 k-points, bands at 4 k-points): 5 s on 4 vCPUs (AMD EPYC).", "Our DFT code, r²SCAN+rVV10+SOC single point with band energies, 2 runs (16 atoms, 36 k-points): 11 s (bands at 8 k-points) and 16 s (with a search for the band edges over many further k-points) on 16 vCPUs (Intel Xeon).", "Together these used 15 vCPU-minutes."]}}